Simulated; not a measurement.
{"formula": "Sr2Al", "space_group": "C2/m", "property": "electric field gradients and quadrupole couplings", "method": {"name": "r²SCAN", "program": "dft", "known_error": "In our tests on 74 crystals, none a known magnet or with a U, 83 quadrupole couplings lay typically 10% from the measured ones, but small ones can be far off, and in four salts with nearly degenerate d orbitals Fe's Mössbauer splittings were mostly 1.6 to 3 times too large."}, "notes": ["The gradients are for atoms at rest. Vzz is the tensor's principal value of largest size. A coupling is the size of eQVzz/h, for the isotope's tabulated quadrupole moment Q (Stone, IAEA, INDC(NDS)-0833, 2021). A site's number counts its element's sites in the structure's order.", "The gradients are those of the magnetic state, whose order, uneven filling of the orbitals or slight distortion can give a site a gradient or an asymmetry that the structure's symmetry forbids. Where it makes a site's atoms differ, the largest is given. An NQR line leaves out the hyperfine field of that order, which would split it."], "caution": "Some of these results are doubtful; see the notes after them.", "values": {"sites": {"Sr1": {"Vzz_1e21_V_per_m2": 4.77, "asymmetry": 0.64, "isotope": "87Sr", "quadrupole_coupling_size_MHz": 35.2, "highest_NQR_line_MHz": 5.66}, "Sr2": {"Vzz_1e21_V_per_m2": 3.87, "asymmetry": 0.59, "isotope": "87Sr", "quadrupole_coupling_size_MHz": 28.5, "highest_NQR_line_MHz": 4.62}, "Al": {"Vzz_1e21_V_per_m2": 1.33, "asymmetry": 0.26, "Vzz_axis": "at 90° to its shortest bond (to Al)", "isotope": "27Al", "quadrupole_coupling_size_MHz": 4.71, "highest_NQR_line_MHz": 1.4}}}, "structure": {"cell": {"a": 16.877, "b": 4.523, "c": 6.751, "beta": 101.47}, "sites": [["Sr", "4i", 0.0831, 0, 0.2905], ["Sr", "4i", 0.342, 0, 0.1726], ["Al", "4i", 0.2653, 0, 0.6141]], "relaxed_in": "r²SCAN", "starting_structure": "a calculated one from the Alexandria database"}, "ground_state": {"method": "r²SCAN", "program": "dft", "energy_above_hull_meV_per_atom": null, "magnetic_order": "antiferromagnetic"}, "notes_on_the_results": {"notes": ["By Löwdin's projections, Al's p orbital along the axis of Vzz holds 0.86 electrons, and the two across it 0.83 each on average. These counts move charge from anions to cations, so they compare only between sites with like neighbours, and to about 0.03 electron. In our tests an imbalance of under 0.2 electron followed the gradient poorly.", "At Sr1 and Sr2, a coarser mesh of k-points may change the gradient by up to a quarter, or by 0.04 × 10²¹ V/m² where it is small.", "The remaining notes are on the crystal's structure and ground state.", "Each spin is spread over several atoms or lies between them. The spin density's absolute value adds up to 0.93 μB per formula unit, and the moments within atomic spheres, without their signs, to 0.09. The state that counts as parallel spins has a net moment of 0.20 μB per formula unit, though part of that state's own spin density is opposed, so that its absolute value adds up to 0.78. DFT often gives a metal weak moments that the real one lacks, so this one's may not be real."]}, "run_times": {"this_property": ["r²SCAN single point with electric field gradients, 2 runs (12 atoms, spin-polarised): 14 min (192 k-points) and 22 min (378 k-points) on 4 vCPUs (Intel Xeon).", "r²SCAN single point with electric field gradients, 2 runs (12 atoms, spin-polarised): 5.3 min (192 k-points) and 8.9 min (378 k-points) on 16 vCPUs (Intel Xeon).", "r²SCAN single point (12 atoms, 196 k-points, spin-polarised): 31 min on 4 vCPUs (Intel Xeon).", "r²SCAN single point (12 atoms, 196 k-points, spin-polarised): 11 min on 16 vCPUs (Intel Xeon).", "Together these used 11 vCPU-hours."]}}